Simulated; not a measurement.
{"formula": "In2Se3", "space_group": "Imm2", "property": "point defect", "of": {"defect": "In vacancy"}, "method": {"name": "HSE06 supercell at one k-point, with the atoms held where r²SCAN+rVV10 left them after a search in PBEsol, and corrected for its size", "program": "VASP 6.6.1, with our DFT code for the band gap and the permittivities, and pydefect 0.10.1 for the correction"}, "notes": ["Charges from +1 to −3 were calculated, in a supercell of 50 atoms whose images lie 12.3 Å apart. There, at one mean-value k-point, away from Γ, VASP relaxed 28 defect structures with PBEsol, and then, with r²SCAN+rVV10, the best at each charge that the defect held. A relaxation stops, often at its first step in the second functional, once it is predicted to gain under 4 meV more in the first or 8 meV in the second, and that gain is counted. One that runs out of steps may have up to 50 meV left. The size correction (after Kumagai and Oba) uses a static permittivity of 9.5 to 16.2 by axis.", "Only the nearest neighbours are listed, so longer bonds may be left out."], "caution": "Some of these results are doubtful; see the notes after them.", "structure": {"cell": {"a": 4.084, "b": 12.31, "c": 5.777}, "sites": [["In", "4d", 0, 0.1584, 0], ["Se", "2a", 0, 0, 0.2767], ["Se", "4d", 0, 0.3473, 0.2102]], "relaxed_in": "r²SCAN+rVV10", "starting_structure": "a guess, made by putting other elements into another crystal's structure, and relaxing or resizing it with learned potentials"}, "values": {"host_band_gap_eV": 1.13, "stable_charges": null, "transition_levels": [{"charges": "+1/-1", "above_valence_band_eV": null, "below_conduction_band_eV": null}]}, "ground_state": {"method": "r²SCAN+rVV10", "program": "our DFT code", "energy_above_hull_meV_per_atom": 14, "magnetic_order": "none"}, "notes_on_the_results": {"notes": ["VASP then ran HSE06 on four of the defect's structures and on the perfect cell, with the atoms held. Those are the states that were stable in r²SCAN or might become so, and the hybrid hasn't tested any other charge. The valence-band top is the perfect cell's highest level, moved by r²SCAN's step from its k-point to the true top, and the gap of 1.1 eV is HSE06's by our DFT code.", "As the Fermi level rises through the gap, the defect's charge seems to go from +1 to −1. (+1/−1) isn't settled: at a charge of 0, its hole might trap itself in so polar a crystal, and no distortion that would trap it was calculated. Whatever that state's energy, the charges +1 and −1 cross 0.25 eV above the valence-band top and 0.89 eV below the conduction-band bottom, so the acceptor level is at least that deep. The charge of +1 may not be stable at all, since the state at a charge of 0 may lie lower.", "Counting from the valence-band top, the study from r²SCAN+rVV10's energies, in the same gap, has (+1/−1) unsettled at 0.16 eV. Not all of that study's levels are settled.", "At a charge of −1, one Se atom nearby moves 1.0 Å, and then has 1 Se at 2.41 Å and 1 In at 2.60 Å, while one other Se atom moves 0.7 Å towards the site. At a charge of +1, one Se atom nearby moves 1.0 Å, and then has 1 Se at 2.40 Å and 1 In at 2.60 Å, while 4 other Se atoms move 0.6 to 0.9 Å, and 4 atoms have between them formed 2 Se–Se bonds of 2.40 to 2.45 Å.", "At a charge of +1 at least one starting structure didn't settle, or rearranged the whole cell, and is left out. At a charge of −1 or above, the vacancy's holes can bond the anions around it in many ways. So further starting structures brought those anions together, or moved one towards the empty site. The most promising new structures, if any, were also relaxed in r²SCAN+rVV10, and count where it finds them clearly lower. A still lower one isn't ruled out.", "The remaining notes are on the crystal's structure and ground state.", "The crystal lies 14 meV per atom above another structure of this formula, one built by analogy with a form of In₂S₃, in space group I4_1/amd.", "Another structure of this formula, a measured one (COD 2106380) in space group P6_1, lies 10 meV per atom below the crystal.", "At its size, the gap in r²SCAN+rVV10 is typically 20 to 40% too narrow, by our tests, and can be under half the real one."], "on_the_method": {"known_error": "This sort of defect wasn't checked systematically, but donors' levels deeper than 0.1 eV were 0.3 eV from measured ones on average, and anion vacancies' 0.5 eV."}}, "run_times": {"this_property": ["Our DFT code, r²SCAN single point, 2 runs (5 atoms): 4 s (64 k-points) and 12 s (243 k-points) on 4 vCPUs.", "Our DFT code, r²SCAN single point with band energies, 2 runs (5 atoms, 144 k-points): 8 s (bands at 8 k-points) and 21 s (bands at 163 k-points) on 4 vCPUs.", "Our DFT code, HSE06 single point with band energies (5 atoms, 135 k-points, bands at 1 k-point): 65 s on 16 vCPUs (Intel Xeon).", "Our DFT code, r²SCAN single point with band energies (5 atoms, 135 k-points, bands at 4 k-points): 9 s on 4 vCPUs (Intel Xeon).", "Our DFT code, r²SCAN DFPT Γ-point phonons, permittivity and Born charges with their ground state (5 atoms, 243 k-points, further k-points of its own for the field's response): 67 s on 16 vCPUs (Intel Xeon).", "pydefect, finite-size charge corrections, 36 runs: 2 to 3 s each on 4 vCPUs, summing to 94 s.", "Its runs, timed or not, include those on the perfect crystal, and the semilocal search for the defect's structures."]}}